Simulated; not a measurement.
{"formula": "GeRuSe", "space_group": "Pmn2_1", "property": "Seebeck coefficient against doping and temperature", "of": {"carriers": "holes"}, "method": {"name": "Boltzmann equation at a constant relaxation time, on r²SCAN's bands with spin–orbit coupling", "program": "The DFT code and BoltzTraP2 26.3.1", "known_error": "In our tests on 18 doped crystals with gaps under 1 eV in r²SCAN, it missed 76 measured coefficients by 24 μV/K in the median, and nine in ten by under 100."}, "notes": ["BoltzTraP2 interpolated the bands from 402 k-points that symmetry leaves distinct, and misses further points near the edges by about 1 meV.", "Each mass is that of one parabolic band with as many holes and the same conductivity or Seebeck coefficient. Those are of the holes alone, and count the undoped crystal's own among them.", "The values without an axis are for grains of all orientations side by side.", "While one sign of carrier conducts, the coefficient depends on how the relaxation time changes with energy, and not on its length. The second set of values has scattering in proportion to the density of states, which in doped crystals missed measurements by more, nearly always falling short, and sometimes had the wrong sign.", "Doping only moves the Fermi level in the static crystal's bands, which is crude at 10²¹ per cm³. Phonon drag and polarons are left out, and whether the crystal can be so doped or so heated isn't calculated."], "caution": "Some of these results are doubtful; see the notes after them.", "structure": {"cell": {"a": 3.025, "b": 5.504, "c": 6.245}, "sites": [["Ge", "2a", 0, 0.0681, 0], ["Ru", "2a", 0, 0.2595, 0.348], ["Se", "2a", 0, 0.4218, 0.728]], "relaxed_in": "r²SCAN", "starting_structure": "a calculated one from the Alexandria database"}, "values": {"net_doping_per_cm3": [1e+18, 1e+19, 1e+20, 1e+21], "seebeck_coefficient_microvolt_per_K": {"300 K": [646, 449, 258, 113], "600 K": [506, 561, 369, 190], "900 K": [-69, 214, 416, 235]}, "seebeck_coefficient_with_scattering_by_density_of_states_microvolt_per_K": {"300 K": [573, 376, 190, 52], "600 K": [80, 464, 281, 106], "900 K": [-315, -157, 305, 154]}, "seebeck_coefficient_by_axis_microvolt_per_K": {"a": {"300 K": [643, 445, 255, 116], "600 K": [437, 561, 371, 192], "900 K": [-166, 119, 411, 234]}, "b": {"300 K": [631, 434, 244, 98], "600 K": [413, 534, 344, 164], "900 K": [-181, 89, 381, 206]}, "c": {"300 K": [671, 474, 281, 125], "600 K": [682, 588, 393, 210], "900 K": [267, 457, 446, 257]}}, "conductivity_over_relaxation_time_1e18_per_ohm_m_s": {"300 K": [0.02, 0.2, 2.0, 20], "600 K": [0.025, 0.19, 1.9, 18], "900 K": [0.31, 0.33, 1.6, 15]}, "conductivity_over_relaxation_time_by_axis_1e18_per_ohm_m_s": {"a": {"300 K": [0.017, 0.17, 1.7, 17], "600 K": [0.023, 0.16, 1.6, 16], "900 K": [0.33, 0.31, 1.4, 13]}, "b": {"300 K": [0.025, 0.25, 2.4, 22], "600 K": [0.029, 0.2, 2.0, 18], "900 K": [0.38, 0.36, 1.5, 14]}, "c": {"300 K": [0.017, 0.17, 1.8, 22], "600 K": [0.024, 0.2, 2.1, 21], "900 K": [0.22, 0.31, 2.0, 19]}}, "undoped_seebeck_coefficient_microvolt_per_K": {"600 K": -124, "900 K": -102}, "undoped_seebeck_coefficient_with_scattering_by_density_of_states_microvolt_per_K": {"600 K": -448, "900 K": -326}, "undoped_seebeck_coefficient_by_axis_microvolt_per_K": {"a": {"600 K": -235, "900 K": -196}, "b": {"600 K": -241, "900 K": -208}, "c": {"600 K": 302, "900 K": 235}}, "undoped_conductivity_over_relaxation_time_1e18_per_ohm_m_s": {"600 K": 0.019, "900 K": 0.32}, "undoped_conductivity_over_relaxation_time_by_axis_1e18_per_ohm_m_s": {"a": {"600 K": 0.02, "900 K": 0.34}, "b": {"600 K": 0.025, "900 K": 0.4}, "c": {"600 K": 0.012, "900 K": 0.22}}, "undoped_carriers_of_each_sign_per_cm3": {"600 K": 3.8e+17, "900 K": 7.1e+18}, "fermi_level_below_the_valence_band_top_eV": {"300 K": [-0.12, -0.06, 0.0, 0.11], "600 K": [-0.31, -0.19, -0.07, 0.07], "900 K": [-0.38, -0.33, -0.18, 0.02]}, "conductivity_mass_in_electron_masses": {"300 K": [1.4, 1.4, 1.4, 1.4], "600 K": [1.5, 1.5, 1.5, 1.5], "900 K": [1.7, 1.7, 1.8, 1.8]}, "seebeck_mass_in_electron_masses": {"300 K": [3.3, 3.3, 3.4, 4.2], "600 K": [4.0, 4.0, 4.1, 4.4], "900 K": [4.3, 4.3, 4.3, 4.3]}, "highest_power_factor_over_relaxation_time_1e10_W_per_m_K2_s": {"300 K": 26, "600 K": 66, "900 K": 85}, "doping_at_that_power_factor_per_cm3": {"300 K": 1e+21, "600 K": 1e+21, "900 K": 1e+21}, "seebeck_coefficient_at_that_power_factor_microvolt_per_K": {"300 K": 113, "600 K": 190, "900 K": 235}, "gap_of_these_bands_eV": 0.66}, "ground_state": {"method": "r²SCAN", "program": "dft", "energy_above_hull_meV_per_atom": 34, "magnetic_order": "none"}, "notes_on_the_results": {"notes": ["The undoped crystal's own electrons and holes change the coefficient by 10 μV/K or more up to 10¹⁸ per cm³ at 600 K and up to 10²⁰ at 900 K, and the second set's often at heavier doping and lower temperature too. Those values, of which some even have their sign reversed, hang on the gap, and on giving electrons and holes the same relaxation time. r²SCAN usually makes a gap too narrow. HSE06 gives these bands a gap of 1.10 eV.", "The bands have a gap of 0.66 eV, against a gap of 0.71 eV without spin–orbit coupling.", "Within 0.3 eV of their top, the valence bands have maxima at a point near k = (0.17, 0, 0.5) (2 valleys), at a point near k = (0.18, 0, 0.48) (2 valleys, 0.06 eV lower), at a point near k = (0.14, 0.5, 0.38) (4 valleys, in one spin–orbit branch, 0.11 eV lower), at the zone-boundary point k = (0.5, 0, 0.5) (one valley, 0.12 eV lower) and further off at other points. Here k is in the reciprocal axes of the conventional cell. Valleys with a barrier of under 15 meV between them count as one. Where the coupling parts the spins, a valley that is named for a point may lie beside it.", "The undoped values hang on the gap, and the coefficient above all on the assumption that electrons and holes have the same relaxation time. At 300 K the gap is too wide for the sums to give them.", "The highest power factor is sought among the dopings of 10¹⁷ to 10²¹ per cm³ that give the coefficient the carriers' own sign, and leave the Fermi level within 0.5 eV of the gap. At 300, 600 and 900 K it is still rising at one of those limits.", "The remaining notes are on the crystal's structure and ground state.", "At its size, the gap in r²SCAN is typically 20 to 40% too narrow, by our tests, and can be under half the real one."]}, "run_times": {"this_property": ["r²SCAN+SOC single point with band energies, 3 runs (6 atoms, 168 k-points): from 20 s (bands at 75 k-points) to 58 s (bands at 236 k-points) on 16 vCPUs (Intel Xeon), summing to 1.7 min.", "BoltzTraP2, band interpolation and Boltzmann transport (6 atoms, 18 bands, 402 irreducible k-points): 9 s on 4 vCPUs (Intel Xeon).", "BoltzTraP2, band interpolation and search for valleys (6 atoms, 18 bands, 402 irreducible k-points): 4 s on 4 vCPUs (Intel Xeon).", "Together these used 29 vCPU-minutes."]}}